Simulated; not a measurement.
{"material": "amorphous Si₅₁Al₄₉ oxynitride with 12% N", "nominal_atomic_percent": {"Al": 18.45, "N": 7.48, "O": 54.86, "Si": 19.2}, "how_its_cells_were_made": "The learned potential PET-MAD-S 1.6 cooled 6 melts of about 100 atoms (starting temperature 3800 to 4300 K) at 84 to 95 K/ps, with its pressure corrected to DFT's, to 45% of their starting temperature, and then to 300 K in a few ps. VASP, in r²SCAN+rVV10 without spin, then relaxed each glass's atoms and volume at 0 K. Springs kept the hot anions from pairing. So fast a quench leaves more disorder than a real glass has, and the composition may really crystallise or unmix.", "cell": "Number 6 of 6. One cell's values scatter about the glass's.", "atoms_in_the_cell": {"Al": 18, "N": 8, "O": 55, "Si": 20}, "structure": {"method": "A learned potential's quench, last relaxed in r²SCAN+rVV10 by our DFT code.", "cubic_cell_side_angstrom": 11.07, "positions_angstrom": {"Al": [[1.86, 9.21, 0.72], [1.38, 8.2, 8.1], [0.41, 2.12, 6.33], [2.09, 10.21, 6.38], [7.14, 9.57, 6.02], [2.78, 4.36, 5.96], [7.05, 6.55, 1.52], [4.98, 5.34, 8.56], [8.86, 10.65, 9.8], [7.3, 4.01, 5.32], [5.37, 3.05, 7.27], [3.26, 1.42, 5.39], [0.18, 7.18, 10.68], [3.69, 9.7, 3.27], [4.31, 3.57, 3.56], [1.44, 10.94, 3.46], [0.25, 6.03, 5.44], [5.15, 8.44, 0.57]], "N": [[9.05, 9.33, 5.99], [1.55, 7.16, 9.53], [8.44, 3.78, 4.03], [5.3, 1.59, 0.01], [4.56, 1.69, 6.56], [5.05, 3.98, 0.65], [10.02, 3.14, 2.28], [4.41, 4.77, 6.82]], "O": [[10.62, 2.11, 4.84], [5.24, 6.63, 1.26], [0.84, 1.21, 2.6], [9.57, 6.96, 10.45], [11.0, 4.66, 4.48], [1.39, 1.45, 8.97], [6.98, 3.29, 6.81], [5.04, 2.25, 2.76], [9.04, 9.48, 0.29], [7.39, 2.61, 1.63], [2.91, 5.72, 0.39], [2.95, 8.37, 4.07], [1.56, 10.04, 8.09], [1.43, 10.42, 10.65], [8.51, 8.96, 9.0], [7.55, 10.3, 2.25], [2.86, 2.92, 10.48], [2.26, 8.21, 6.55], [10.79, 7.57, 4.87], [3.13, 0.13, 4.14], [7.11, 7.64, 0.06], [3.84, 10.27, 6.57], [2.3, 9.98, 2.2], [5.63, 4.41, 4.48], [1.58, 3.52, 6.87], [6.6, 5.9, 8.45], [6.91, 5.83, 5.87], [10.78, 8.36, 7.92], [9.87, 9.57, 3.18], [7.95, 5.13, 1.65], [1.7, 0.92, 6.15], [2.15, 5.96, 5.34], [9.75, 0.53, 1.35], [7.43, 0.44, 9.9], [4.56, 6.96, 5.33], [6.63, 8.18, 6.97], [4.2, 6.6, 9.38], [5.62, 9.85, 10.8], [6.51, 10.88, 6.92], [7.27, 7.73, 2.78], [0.78, 4.06, 9.36], [10.38, 2.95, 7.44], [0.67, 10.02, 4.88], [10.37, 11.03, 9.17], [3.09, 3.11, 4.72], [0.62, 8.04, 0.98], [3.38, 8.29, 0.16], [8.81, 6.87, 7.38], [0.38, 2.23, 0.18], [5.11, 9.21, 2.28], [3.72, 4.98, 2.77], [4.89, 0.34, 8.85], [6.32, 9.59, 4.5], [0.13, 5.62, 7.17], [4.97, 3.57, 9.02]], "Si": [[8.5, 8.13, 10.48], [2.98, 6.91, 10.35], [1.33, 2.67, 10.04], [5.84, 0.22, 10.16], [5.29, 5.57, 5.6], [10.81, 1.8, 1.61], [2.98, 7.4, 5.31], [9.11, 10.22, 1.87], [4.98, 0.19, 7.21], [0.9, 11.0, 9.27], [10.3, 9.1, 4.76], [10.12, 3.4, 4.02], [9.31, 8.42, 7.44], [6.63, 9.18, 3.01], [5.8, 2.53, 1.36], [4.2, 5.31, 1.29], [4.46, 2.95, 10.47], [7.22, 6.74, 7.26], [8.38, 3.71, 2.31], [0.31, 4.16, 7.79]]}}, "density": {"method": "The volume that VASP's r²SCAN+rVV10 gave after the learned potential's quench.", "known_error": "It was 4% from the measured density (root mean square) in 45 oxide glasses and dense films.", "g_per_cm3": 2.5}, "thermal_conductivity": {"method": "Calculated by the harmonic theory of Allen and Feldman, in r²SCAN+rVV10 without spin, by our plane-wave PAW DFT code. That relaxed the cell's atoms again at its volume, to 0.003 eV/Å, and found its force constants by perturbation theory, at 500 eV and Γ. They were interpolated to 4×4×4 wavevectors, with the long-ranged forces of the Born charges. A mode's diffusivity sums its couplings to the others by the heat flux, and we gave that sum's delta function a Gaussian's standard deviation of 1.5 meV, which is four spacings of the lower half of the modes. The modes have Bose–Einstein statistics, and the structure is frozen at every temperature. Anharmonicity, the long free paths of sound waves, any electrons' heat and a film's interfaces are left out.", "known_error": "It usually reads low, and it failed its check on films. For about 55 bulk oxide glasses at room temperature, it gave a median 0.8 of the measured value, and 0.65 to 1.1 for eight in ten. About a quarter of those were measured as diffusivities, which we multiplied by our own heat capacities. For 19 oxide and nitride films the median was 0.8 too, but that range was 0.5 to 1.6, and it predicted the changes between one laboratory's films no better than assuming none. In–Zn and In–Ga–Zn oxides read 0.45 to 0.75, and no oxide of Hf or Zr could be checked. Other temperatures are nearly unchecked, and the cold values can be much lower still, as Si₃N₄'s was at 100 K.", "at_300_k_w_per_m_k": 0.973, "along_x_y_and_z_at_300_k_w_per_m_k": [0.973, 0.917, 1.03], "by_temperature_w_per_m_k": {"100 K": 0.444, "150 K": 0.644, "200 K": 0.788, "250 K": 0.894, "300 K": 0.973, "400 K": 1.08, "500 K": 1.15, "600 K": 1.19}}, "dielectric_response": {"method": "Perturbation theory in r²SCAN+rVV10 by our DFT code, on a shifted 2×2×2 mesh, with the ions' part from the harmonic modes at Γ. One soft mode can dominate that part in a cell.", "known_error": "These weren't themselves checked against measurements. In 356 oxide cells both constants were a median 2% above those of a method in VASP, whose static constant erred by about 25% against measured oxides. That one was 1.6 to 1.8 times too high for five of nine films with much La or Zr, and only 0.4 to 0.6 of the four highest measured constants, those of Nb₂O₅, SrTa₂O₆, LaLuO₃ and a bismuth borate.", "electronic_dielectric_constant": 2.5, "static_dielectric_constant": 5.65, "mean_born_charges_e": {"Al": 2.66, "N": -2.01, "O": -1.71, "Si": 3.13}}, "run_times": ["r²SCAN+rVV10 relaxation, perturbation theory with a field and Allen–Feldman sums in our DFT code (101 atoms): 460 s on 16 vCPUs (AMD EPYC)."]}